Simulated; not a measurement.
{"material": "amorphous Ta₇₀La₃₀ oxide", "nominal_atomic_percent": {"La": 9.38, "O": 68.75, "Ta": 21.88}, "how_its_cells_were_made": "The learned potential PET-MAD-S 1.6 cooled 6 melts of about 99 atoms (starting temperature 4200 to 4500 K) at 92 to 99 K/ps, with its pressure corrected to DFT's, to 45% of their starting temperature, and then to 300 K in a few ps. VASP, in r²SCAN+rVV10 without spin, then relaxed each glass's atoms and volume at 0 K. Springs kept the hot anions from pairing. So fast a quench leaves more disorder than a real glass has, and the composition may really crystallise or unmix.", "cells": 6, "density": {"method": "The volume that VASP's r²SCAN+rVV10 gave after the learned potential's quench.", "known_error": "It was 4% from the measured density (root mean square) in 45 oxide glasses and dense films.", "g_per_cm3": 7.52}, "thermal_conductivity": {"method": "Calculated by the harmonic theory of Allen and Feldman, in r²SCAN+rVV10 without spin, by our plane-wave PAW DFT code. That relaxed each cell's atoms again at its volume, to 0.003 eV/Å, and found its force constants by perturbation theory, at 500 eV and Γ. They were interpolated to 4×4×4 wavevectors, with the long-ranged forces of the Born charges. A mode's diffusivity sums its couplings to the others by the heat flux, and we gave that sum's delta function a Gaussian's standard deviation of 0.99 to 1.1 meV, which is four spacings of the lower half of the modes. The modes have Bose–Einstein statistics, and the structure is frozen at every temperature. Anharmonicity, the long free paths of sound waves, any electrons' heat and a film's interfaces are left out.", "known_error": "It usually reads low, and it failed its check on films. For about 55 bulk oxide glasses at room temperature, it gave a median 0.8 of the measured value, and 0.65 to 1.1 for eight in ten. About a quarter of those were measured as diffusivities, which we multiplied by our own heat capacities. For 19 oxide and nitride films the median was 0.8 too, but that range was 0.5 to 1.6, and it predicted the changes between one laboratory's films no better than assuming none. In–Zn and In–Ga–Zn oxides read 0.45 to 0.75, and no oxide of Hf or Zr could be checked. Other temperatures are nearly unchecked, and the cold values can be much lower still, as Si₃N₄'s was at 100 K.", "numerical_tests": "In tests on three to fourteen oxide cells each, other k-points, a higher cutoff or HSE06 moved the value at 300 K by under 2%. Twice the atoms moved Al₂O₃'s by 2%, and SiO₂'s by −1 ± 8%. VASP's force constants, with our own sum, agreed within 3% in two cells.", "cautions": ["Some of these results are doubtful; see the notes after them."], "at_300_k_w_per_m_k": 0.69, "its_standard_error_over_the_cells": 0.02, "by_cell_at_300_k_w_per_m_k": {"1": 0.719, "2": 0.638, "3": 0.671, "4": 0.745, "5": 0.672, "6": 0.696}, "thermal_diffusivity_at_300_k_mm2_per_s": 0.308, "by_temperature_w_per_m_k": {"100 K": 0.371, "150 K": 0.492, "200 K": 0.58, "250 K": 0.644, "300 K": 0.69, "400 K": 0.75, "500 K": 0.784, "600 K": 0.804}, "notes_on_the_results": {"cautions": ["In cell 5, some interpolated modes away from Γ are imaginary, and are left out."]}}, "minimum_thermal_conductivity": {"method": "Cahill and Pohl's formula, for comparison, with the speeds of sound from Voigt's averages of VASP's r²SCAN+rVV10 elastic constants. For those a learned potential proposed how the ions follow a strain.", "known_error": "For about 75 oxides and nitrides, the value at 300 K was a median 1.0 times the measured one, and 0.7 to 1.6 for eight in ten. Such cells' Young's moduli average about a fifth under the measured ones, so the speeds are probably a tenth low.", "longitudinal_and_transverse_speeds_km_per_s": [4.16, 2.18], "at_300_k_w_per_m_k": 0.76, "at_high_temperature_w_per_m_k": 0.81}, "thermodynamics": {"method": "Our harmonic sums over the same r²SCAN+rVV10 modes of our DFT code, at constant volume.", "known_error": "They weren't checked against measurements. They leave out anharmonicity, expansion, the glass transition and the configurational entropy.", "heat_capacity_j_per_g_k": {"100 K": 0.136, "150 K": 0.194, "200 K": 0.239, "250 K": 0.273, "300 K": 0.297, "400 K": 0.33, "500 K": 0.349, "600 K": 0.361}, "vibrational_entropy_at_300_k_j_per_k_and_mole_of_atoms": 21.7, "zero_point_energy_mev_per_atom": 67.2}, "vibrations": {"method": "Our sums over the same harmonic r²SCAN+rVV10 modes and Allen–Feldman diffusivities of our DFT code, with the cells pooled. A participation ratio is 1 where all atoms share a mode's energy equally.", "known_error": "They weren't checked against measurements. In four cells of various glasses, VASP's wavenumbers agreed within about 5 cm⁻¹ (root mean square). So small a cell describes the lowest band poorly, and overstates a localised mode's participation ratio.", "columns": ["per cent of the modes", "their mean diffusivity in mm²/s", "per cent of the conductivity at 300 K", "their mean participation ratio at Γ", "per cent of the infrared intensity at Γ, by the Born charges of every cell"], "by_wavenumber_per_cm": {"0 to 50": [3.2, 0.62, 8.4, 0.22, 0.2], "50 to 100": [9.5, 0.439, 17.7, 0.24, 1.1], "100 to 150": [10.0, 0.36, 15.0, 0.3, 2.9], "150 to 200": [9.5, 0.28, 10.7, 0.36, 4.5], "200 to 250": [8.3, 0.239, 7.7, 0.36, 5.6], "250 to 300": [7.5, 0.27, 7.5, 0.36, 8.6], "300 to 350": [7.0, 0.292, 7.2, 0.34, 11.4], "350 to 400": [6.5, 0.283, 6.1, 0.33, 7.6], "400 to 450": [6.1, 0.244, 4.6, 0.29, 6.4], "450 to 500": [4.9, 0.219, 3.1, 0.22, 6.0], "500 to 550": [3.9, 0.197, 2.0, 0.18, 7.8], "550 to 600": [4.3, 0.233, 2.4, 0.18, 10.0], "600 to 650": [4.1, 0.257, 2.2, 0.21, 8.6], "650 to 700": [4.0, 0.268, 2.1, 0.21, 8.0], "700 to 750": [2.5, 0.319, 1.3, 0.22, 4.8], "750 to 800": [2.0, 0.291, 0.9, 0.19, 2.0], "800 to 850": [2.7, 0.188, 0.7, 0.16, 1.7], "850 to 900": [2.2, 0.129, 0.3, 0.11, 1.6], "900 to 950": [1.3, 0.065, 0.1, 0.07, 1.1], "950 to 1000": [0.3, 0.066, 0.0, 0.04, 0.3]}}, "dielectric_response": {"method": "Perturbation theory in r²SCAN+rVV10 by our DFT code, on a shifted 2×2×2 mesh, with the ions' part from the harmonic modes at Γ. One soft mode can dominate that part in a cell, so these are medians over every cell.", "known_error": "These weren't themselves checked against measurements. In 356 oxide cells both constants were a median 2% above those of a method in VASP, whose static constant erred by about 25% against measured oxides. That one was 1.6 to 1.8 times too high for five of nine films with much La or Zr, and only 0.4 to 0.6 of the four highest measured constants, those of Nb₂O₅, SrTa₂O₆, LaLuO₃ and a bismuth borate.", "electronic_dielectric_constant": 4.26, "static_dielectric_constant": 21.1, "mean_born_charges_e": {"La": 4.44, "O": -2.45, "Ta": 5.8}}, "run_times": ["r²SCAN+rVV10 relaxation, perturbation theory with a field and Allen–Feldman sums in our DFT code, 6 runs (96 to 103 atoms): 532 to 891 s each on 16 vCPUs (AMD EPYC)."]}